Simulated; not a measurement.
{"formula": "Sc4ZrIn5", "space_group": "P4/mmm", "property": "altermagnetism and spin splitting", "method": {"name": "r²SCAN", "program": "dft", "known_error": "Its classing of a given order agreed with a second analysis for all 137 antiferromagnets in our tests, so it is as sure as the calculated order and structure."}, "notes": ["The remaining notes are on the crystal's structure and ground state.", "r²SCAN can give a metal moments that are too large, or that the real one lacks, and can choose the wrong order."], "caution": "The crystal's structure or ground state is in some doubt; see the notes after the results.", "structure": {"cell": {"a": 3.177, "c": 21.961}, "sites": [["Sc", "2g", 0, 0, 0.1994], ["Sc", "2g", 0, 0, 0.3998], ["Zr", "1a", 0, 0, 0], ["In", "1d", 0.5, 0.5, 0.5], ["In", "2h", 0.5, 0.5, 0.1003], ["In", "2h", 0.5, 0.5, 0.3]], "relaxed_in": "r²SCAN", "starting_structure": "a calculated one from the Alexandria database"}, "values": {"is_altermagnet": false, "largest_spin_moment_within_a_sphere_μB": 0.41}, "ground_state": {"method": "r²SCAN", "program": "dft", "energy_above_hull_meV_per_atom": 0, "magnetic_order": "antiferromagnetic", "kind_of_order_is_decided_in_this_method": false}, "notes_on_the_results": {"notes": ["In the calculated order, spins are parallel out to 3.18 Å, and opposed in all of the Sc2–Sc2 pairs at 4.40 Å and in all of the Sc1–Sc2 pairs at 4.40 Å. An element's sites are numbered as they come in the structure. The real crystal's pattern can be another.", "It isn't an altermagnet, since an inversion takes one spin's atoms to the other's, which makes the two spins' bands the same at every k-point. None of the orders that were searched is one.", "The remaining notes are on the crystal's structure and ground state.", "The magnetic order is undecided, since the lowest states are too close to rank with confidence."]}}